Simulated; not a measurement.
{"formula": "NbTe2", "space_group": "C2/m", "property": "vacancy", "of": {"defect": "Te vacancy", "site": ["Te", "4i", 0.2956, 0, 0.381], "charge": 0}, "method": {"name": "r²SCAN+rVV10 supercell, relaxed in a fixed cell", "program": "dft", "known_error": "In 25 pure metals the vacancy's energy was 0.3 eV from the measured one on average and up to 1.1 eV off; no alloy or metallic compound was checked, and of magnetic compounds only two oxides, whose O vacancies were 0.3 and 0.9 eV too high."}, "notes": ["It is in a supercell of 54 atoms that repeats every 11.0 Å.", "In the compound the chemical potential of Te is at most its element's, and wherever it is lower, the vacancy costs less by as much.", "An element's sites are numbered in the order in which the structure lists them.", "The values leave out spin–orbit coupling."], "structure": {"cell": {"a": 14.75, "b": 3.677, "c": 9.444, "beta": 110.59}, "sites": [["Nb", "2a", 0, 0, 0], ["Nb", "4i", 0.362, 0, 0.7106], ["Te", "4i", 0.004, 0, 0.3067], ["Te", "4i", 0.2956, 0, 0.381], ["Te", "4i", 0.3516, 0, 0.9874]], "relaxed_in": "r²SCAN+rVV10", "starting_structure": "a measured one from the Crystallography Open Database"}, "values": {"formation_energy_with_its_atom_put_in_its_element_eV": 2.21, "the_same_with_no_atom_moved_eV": 2.61, "element_as": "trigonal Te (space group P3_121)", "change_of_net_moment_muB": 0.0}, "ground_state": {"method": "r²SCAN+rVV10", "program": "dft", "energy_above_hull_meV_per_atom": 0, "magnetic_order": "none"}, "notes_on_the_results": {"notes": ["Of the sites that DFT relaxed, the cheapest is Te2.", "Relaxing moves the nearest atoms: 3 Nb by 0.05 to 0.20 Å outwards.", "A learned potential (PET-OMat) gave DFT its first guesses, and found no other low minimum by pushing the atoms around this vacancy. Also relaxed: Te3, 0.65 eV higher (its largest move is Te's 0.10 Å); Te1 from its first guess, 0.72 eV higher (its largest move is Nb's 0.66 Å and its shortest new contact is Nb–Nb at 3.24 Å); Te1 from the undistorted crystal, 0.98 eV higher (its largest move is Te's 0.15 Å). That comparison is only on the relaxation's coarser k-points."]}, "run_times": {"this_property": ["The learned potential PET-OMat, relaxations of a supercell with a vacancy (53 atoms, 3 defect positions): 39 s on 16 vCPUs (Intel Xeon).", "r²SCAN+rVV10 relaxation in a fixed cell, 5 runs (12 k-points): from 65 s (54 atoms, 6 steps) to 3.6 min (53 atoms, 8 steps) on 16 vCPUs (AMD EPYC), summing to 8.7 min.", "r²SCAN+rVV10 single point, 13 runs: from 31 s (53 atoms, 12 k-points) to 2.9 min (53 atoms, 108 k-points) on 16 vCPUs (AMD EPYC), summing to 19 min.", "r²SCAN+rVV10 single point (9 atoms, 72 k-points): 27 s on 4 vCPUs (AMD EPYC).", "Together these used 7.6 vCPU-hours.", "Its runs, timed or not, include those on the perfect crystal, but not any shared ones behind its element's energy."]}}